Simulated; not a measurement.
{"formula": "C14H20O2S", "space_group": "P1", "property": "effective masses", "method": {"name": "r²SCAN+rVV10 without spin–orbit coupling or phonons, as the bare bands' conductivity masses, averaged over each edge's carriers at 300 K", "program": "The DFT code and BoltzTraP2 26.3.1"}, "notes": ["A carrier's mass is the harmonic mean over directions.", "The distance to the next band is the least at one k-point, among the states within 0.1 eV of the edge.", "A density-of-states mass gives the effective density of states at 300 K, and can lie under the conductivity mass where a band isn't parabolic.", "Values are capped at 50 mₑ. A heavier mass is only rough, and the interpolation's noise can make it far too light.", "Coordinates of k are in the reciprocal axes of the conventional cell.", "The remaining notes are on the crystal's structure and ground state.", "In a crystal of molecules, the gap in r²SCAN+rVV10 was typically 35 to 45% narrower than by G₀W₀ in our tests."], "caution": "The crystal's structure or ground state is in some doubt; see the notes after the results.", "values": {"electron_mass_mₑ": 8.7, "electron_masses_by_direction_mₑ": {"at 2° from a": 3.0, "at 3° from b": "over 50", "normal to the ab plane": "over 50"}, "electron_density_of_states_mass_mₑ": 6.9, "effective_density_of_conduction_states_at_300_K_per_cm3": 4.5e+20, "conduction_bottom_at": "zone-boundary point k = (0.5, 0.5, 0.5)", "distance_to_the_next_conduction_band_eV": 0.23, "hole_mass_mₑ": 6.1, "hole_masses_by_direction_mₑ": {"at 7° from [110]": 2.2, "at 23° from the normal to the bc plane": 32, "normal to the ab plane": "over 50"}, "hole_density_of_states_mass_mₑ": 7.4, "effective_density_of_valence_states_at_300_K_per_cm3": 5.1e+20, "valence_top_at": "zone-boundary point k = (0.5, 0.5, 0.5)", "distance_to_the_next_valence_band_eV": 0.08}, "structure": {"cell": {"a": 5.255, "b": 8.873, "c": 14.431, "alpha": 79.42, "beta": 88.76, "gamma": 88.65}, "sites": [["C", "1a", 0, 0, 0], ["C", "1a", -0.0377, 0.2759, 0.5538], ["C", "1a", 0.0249, 0.1391, 0.137], ["C", "1a", 0.071, 0.7543, 0.4732], ["C", "1a", 0.0979, 0.7931, 0.5613], ["C", "1a", 0.253, 0.6583, 0.4417], ["C", "1a", 0.25, 0.3215, 0.791], ["C", "1a", 0.3238, 0.7745, 0.2585], ["C", "1a", 0.3036, 0.7349, 0.6171], ["C", "1a", 0.3471, 0.4861, 0.9114], ["C", "1a", 0.4193, 0.6404, 0.0397], ["C", "1a", 0.4167, 0.3418, 0.8726], ["C", "1a", 0.4462, 0.774, 0.1767], ["C", "1a", 0.4596, 0.5992, 0.4963], ["C", "1a", 0.5, 0.5009, 0.9976], ["C", "1a", 0.4839, 0.6385, 0.5847], ["C", "1a", 0.5306, 0.6372, 0.1363], ["C", "1a", 0.5574, 0.1065, 0.509], ["C", "1a", 0.5752, 0.1388, 0.5992], ["C", "1a", 0.7432, 0.1601, 0.4417], ["C", "1a", 0.8173, 0.2792, 0.2577], ["C", "1a", 0.7855, 0.813, 0.7917], ["C", "1a", 0.776, 0.2244, 0.6215], ["C", "1a", 0.8556, 0.9823, 0.9124], ["C", "1a", 0.9137, 0.1399, 0.0406], ["C", "1a", 0.94, 0.277, 0.1761], ["C", "1a", 0.9385, 0.8383, 0.8756], ["C", "1a", 0.9487, 0.2426, 0.4635], ["H", "1a", -0.0427, 0.8683, 0.5865], ["H", "1a", 0.0955, 0.2798, 0.4108], ["H", "1a", 0.1417, 0.845, 0.8565], ["H", "1a", 0.0489, 0.3266, 0.8117], ["H", "1a", 0.1191, 0.3425, 0.571], ["H", "1a", 0.2046, 0.0056, 0.9838], ["H", "1a", 0.1435, 0.4842, 0.9305], ["H", "1a", 0.2119, 0.6448, 0.0476], ["H", "1a", 0.2747, 0.879, 0.2846], ["H", "1a", 0.2805, 0.4118, 0.7295], ["H", "1a", 0.3585, 0.1336, 0.1926], ["H", "1a", 0.286, 0.2109, 0.7696], ["H", "1a", 0.3227, 0.7642, 0.6863], ["H", "1a", 0.3711, 0.5874, 0.8559], ["H", "1a", 0.3999, 0.2425, 0.9298], ["H", "1a", 0.4743, 0.3969, 0.0509], ["H", "1a", 0.3999, 0.0423, 0.49], ["H", "1a", 0.4745, 0.7467, -0.0071], ["H", "1a", 0.4953, 0.8847, 0.1345], ["H", "1a", 0.4702, 0.531, 0.1828], ["H", "1a", 0.4304, 0.0974, 0.6517], ["H", "1a", 0.5994, 0.5247, 0.4699], ["H", "1a", 0.6177, 0.3451, 0.8503], ["H", "1a", 0.6438, 0.5932, 0.6282], ["H", "1a", 0.5824, 0.8086, 0.8101], ["H", "1a", 0.7035, 0.5055, 0.9794], ["H", "1a", 0.6507, 0.9776, 0.9292], ["H", "1a", 0.706, 0.1425, 0.0482], ["H", "1a", 0.7671, 0.3843, 0.2829], ["H", "1a", 0.8103, 0.9068, 0.7317], ["H", "1a", 0.8638, 0.6349, 0.1919], ["H", "1a", 0.7876, 0.2507, 0.6917], ["H", "1a", 0.8401, 0.7057, 0.7689], ["H", "1a", 0.8804, 0.0835, 0.8568], ["H", "1a", 0.9205, 0.7396, 0.933], ["H", "1a", 0.9668, 0.2461, -0.007], ["H", "1a", 0.9889, 0.3871, 0.1331], ["H", "1a", 0.9097, 0.7954, 0.4293], ["H", "1a", 0.9731, 0.8965, 0.0536], ["H", "1a", 0.9657, 0.0334, 0.1842], ["O", "1a", 0.2956, 0.1409, 0.1284], ["O", "1a", 0.4271, 0.1018, 0.3152], ["O", "1a", 0.8015, 0.6383, 0.1279], ["O", "1a", 0.9281, 0.6079, 0.3148], ["S", "1a", 0.2131, 0.6035, 0.3297], ["S", "1a", 0.7118, 0.1074, 0.3286]], "relaxed_in": "r²SCAN+rVV10", "starting_structure": "a measured one from the Crystallography Open Database"}, "ground_state": {"method": "r²SCAN+rVV10", "program": "dft", "energy_above_hull_meV_per_atom": 160, "magnetic_order": "none"}, "notes_on_the_results": {"notes": ["Electrons, whose edge lies at the zone-boundary point k = (0.5, 0.5, 0.5): 3.00 mₑ at 2° from a, 82 at 3° from b and 4600 normal to the ab plane, with a harmonic mean of 8.69. Their density-of-states mass, with all bands and valleys, is 6.89 mₑ. At the edge's own wavevector, the next band lies 0.24 eV higher. Among the states within 0.1 eV of the edge, that vertical distance falls to about 0.23 eV.", "Holes, whose edge lies at the zone-boundary point k = (0.5, 0.5, 0.5): 2.19 mₑ at 7° from [110], 31.6 at 23° from the normal to the bc plane and 1700 normal to the ab plane, with a harmonic mean of 6.15. Their density-of-states mass, with all bands and valleys, is 7.44 mₑ. At the edge's own wavevector, the next band lies 0.41 eV lower. Among the states within 0.1 eV of the edge, that vertical distance falls to about 0.08 eV.", "The remaining notes are on the crystal's structure and ground state.", "The crystal's relaxation moved far from the starting structure.", "Its volume ends 10% smaller than in the measured structure from which it began. The calculation leaves out thermal and zero-point expansion."], "on_the_method": {"known_error": "We have no test on crystals of molecules or on bands as narrow as its electrons' and holes', whose masses depend strongly on the functional, and whose real carriers often hop as small polarons."}}, "run_times": {"this_property": ["r²SCAN+rVV10 single point with band energies, 5 runs (74 atoms, 18 k-points): from 17 s (bands at 1 k-point) to 4.6 min (bands at 320 k-points) on 16 vCPUs, summing to 10 min.", "BoltzTraP2, band interpolation and Boltzmann transport (74 atoms, 5 bands, 314 irreducible k-points): 2 s on 4 vCPUs (AMD EPYC).", "Together these used 2.8 vCPU-hours."]}}